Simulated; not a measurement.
{"formula": "Y4Pd15In", "space_group": "P4/mmm", "property": "electric field gradients and quadrupole couplings", "method": {"name": "r²SCAN", "program": "our DFT code", "known_error": "In our tests on 74 crystals, 83 quadrupole couplings of various elements lay typically 10% from the measured ones, and within 25% four times in five, though small ones can be far off."}, "notes": ["The gradients are for atoms at rest. Vzz is the tensor's principal value of largest size. A coupling is the size of eQVzz/h, for the isotope's tabulated quadrupole moment Q (Stone, IAEA, INDC(NDS)-0833, 2021). A site's number counts its element's sites in the structure's order.", "Spin–orbit coupling is left out, which can move the gradients at and beside In. In our tests it moved some heavy elements' by next to nothing, and Bi's in Bi₂Se₃ by over half."], "caution": "Some of these results are doubtful; see the notes after them.", "structure": {"cell": {"a": 4.085, "c": 20.303}, "sites": [["Y", "2g", 0, 0, 0.1962], ["Y", "2g", 0, 0, 0.3991], ["Pd", "1c", 0.5, 0.5, 0], ["Pd", "2e", 0, 0.5, 0.5], ["Pd", "2h", 0.5, 0.5, 0.197], ["Pd", "2h", 0.5, 0.5, 0.3986], ["Pd", "4i", 0, 0.5, 0.0953], ["Pd", "4i", 0, 0.5, 0.298], ["In", "1a", 0, 0, 0]], "relaxed_in": "r²SCAN", "starting_structure": "a guess, made by putting other elements into another crystal's structure, and relaxing or resizing it with learned potentials"}, "values": {"sites": {"Y1": {"Vzz_1e21_V_per_m2": null}, "Y2": {"Vzz_1e21_V_per_m2": null}, "Pd1": {"Vzz_1e21_V_per_m2": -4.31, "asymmetry": 0.0, "isotope": "105Pd", "quadrupole_coupling_size_MHz": 68.9, "highest_NQR_line_MHz": 20.7}, "Pd2": {"Vzz_1e21_V_per_m2": -10.2, "asymmetry": 0.05, "isotope": "105Pd", "quadrupole_coupling_size_MHz": 162, "highest_NQR_line_MHz": 48.6}, "Pd3": {"Vzz_1e21_V_per_m2": -11.4, "asymmetry": 0.0, "isotope": "105Pd", "quadrupole_coupling_size_MHz": 182, "highest_NQR_line_MHz": 54.5}, "Pd4": {"Vzz_1e21_V_per_m2": -10.3, "asymmetry": 0.0, "isotope": "105Pd", "quadrupole_coupling_size_MHz": 164, "highest_NQR_line_MHz": 49.2}, "Pd5": {"Vzz_1e21_V_per_m2": -7.17, "asymmetry": 0.05, "isotope": "105Pd", "quadrupole_coupling_size_MHz": 114, "highest_NQR_line_MHz": 34.3}, "Pd6": {"Vzz_1e21_V_per_m2": -10.3, "asymmetry": 0.1, "isotope": "105Pd", "quadrupole_coupling_size_MHz": 165, "highest_NQR_line_MHz": 49.3}, "In": {"Vzz_1e21_V_per_m2": -1.6, "asymmetry": 0.0, "Vzz_axis": "along c", "isotope": "115In", "quadrupole_coupling_size_MHz": 29.9, "highest_NQR_line_MHz": 4.98}}}, "ground_state": {"method": "r²SCAN", "program": "our DFT code", "energy_above_hull_meV_per_atom": 7, "magnetic_order": "none"}, "notes_on_the_results": {"notes": ["In 10²¹ V/m², Vzz comes out as −0.03 (asymmetry 0.00) at Y1 and −0.01 (asymmetry 0.00) at Y2. That isn't given as a value, since it changes much with the k-points.", "By Löwdin's projections, In's p orbital along the axis of Vzz holds 0.68 electrons, and the two across it 0.63 each on average. These counts move charge from anions to cations, so they compare only between sites with like neighbours, and to about 0.03 electron. In our tests an imbalance of under 0.2 electron followed the gradient poorly.", "The gradient at Pd1, Pd2, Pd3, Pd4, Pd5 and Pd6 is what is left of large parts that cancel. In our repeats of gradients over 0.3 × 10²¹ V/m² that passed our other checks, our DFT code's and VASP's sizes differed by over a quarter at 3 of 36 sites of Pd and 12 of 55 of Pt.", "At Pd1, Pd2, Pd3, Pd4, Pd5 and Pd6, a coarser mesh of k-points may change the gradient by up to a quarter, or by 0.04 × 10²¹ V/m² where it is small."]}, "run_times": {"this_property": ["Our DFT code, r²SCAN single point with electric field gradients, 2 runs (20 atoms): 11 s (288 k-points) and 15 s (576 k-points) on 16 vCPUs (AMD EPYC).", "Our DFT code, r²SCAN single point (20 atoms, 676 k-points): 68 s on 16 vCPUs (Intel Xeon).", "Together these used 25 vCPU-minutes."]}}